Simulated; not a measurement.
{"formula": "Sb2Te3", "space_group": "R-3m", "property": "a dopant's or impurity's charge states, levels and formation energy", "of": {"defect": "Li on Sb's site"}, "series": ["Guests on Sb's site in Sb2Te3 (R-3m)", "Li on Sb's site in different crystals"], "results": {"r²SCAN+rVV10": {"method": {"name": "r²SCAN+rVV10 supercell at one k-point, searched from several starting structures in PBEsol, corrected for its size, and set against HSE06's band edges, with the energies of the states that are stable or nearly so from a larger supercell of 95 atoms at four k-points", "program": "VASP 6.6.1 for the supercells and the alignment of the band edges, and our DFT code for the host's permittivities, gap in HSE06 and competing phases, with our own scripts for the search, the relaxations and the size correction", "known_error": "As it's run here, against 16 measured levels of s and p elements on a site (12 in Si or Ge), this method was 0.09 eV off on average, or 7% of the gap (34% at worst), where guessing mid-gap is 31% off. That passed our mark. It gave no value for 2 more. For impurities of all sorts it missed our pass mark in Ge, since it lacked over a fifth of the levels and it often mistook the change from one guest to another: 29 levels were 24% of the gap off on average, and mostly too high. The tests of the method as it's run here weren't blind: the calculation, and our rules for which values count, were refined after results on those cases had been seen, though nothing was fitted to them. Formation energies were checked only for 8 interstitial 3d metals in Si, and were 0.43 eV (16%) from measured ones on average, and mostly too low.", "formation_energies": "They are VASP's, all raised by 0.01 eV, which is our DFT code's difference from it on single points at a charge of −2, each with its own elements. That is because VASP's PAW files here are lighter."}, "values": {"host_band_gap_in_HSE06_eV": 0.43, "stable_charges": [0, -1, -2], "further_charges_may_be_stable": true, "transition_levels": [{"charges": "0/-1", "rests_on": "a hydrogen-like model with r²SCAN's band mass", "above_valence_band_eV": 0.0, "below_conduction_band_eV": 0.43, "kind": "shallow acceptor"}, {"charges": "-1/-2", "rests_on": "a hydrogen-like model with r²SCAN's band mass", "above_valence_band_eV": 0.0, "below_conduction_band_eV": 0.43, "kind": "shallow acceptor"}], "formation_energy_with_fermi_level_at_valence_band_top_eV": {"0": 0.12, "-1": 0.13, "-2": 0.13}, "formation_energy_with_fermi_level_in_mid_gap_eV": -0.3, "growth_for_these_energies": {"favours_the_defect": "most", "chemical_potentials_from_elements_at_0_K_eV": {"Li": -1.77, "Sb": -0.33}, "in_equilibrium_with": ["elemental Te", "solid Li₂Te from the Materials Project"]}}, "bader_charges": {"method": "Bader's partition of r²SCAN+rVV10's density in our DFT code, on VASP's structures and spins, in units of e. They are usually much smaller than formal charges.", "by_the_cell's_charge": {"−2": {"guest": 0.89, "atom_that_it_replaces": 0.59, "nearest_neighbours": [{"element": "Te", "count": 6, "mean_charge": -0.58, "in_the_perfect_crystal": -0.42}]}}}, "second_code": {"method": "Our DFT code repeated the stable states in r²SCAN+rVV10 as single points on VASP's structures and spins, with its own PAW files and its own energies of the elements. It then searched each for a lower electronic state, with the spin free and the atoms held. The structures, the band edges, any change in a larger supercell and any hydrogen-like estimate are taken from the first calculation, so those aren't checked.", "formation_energy_from_the_elements_in_mid_gap": {"VASP_eV": -1.76, "dft_eV": -1.74, "difference_as_percent": 0.9}, "search_by_charge": {"−2": "It found no state more than 0.05 eV lower."}}}, "HSE06": {"method": {"name": "HSE06 supercell at one k-point, with the atoms relaxed from where r²SCAN+rVV10 left them after a search in PBEsol, and corrected for its size, with r²SCAN+rVV10's changes of energy in a larger supercell of 95 atoms at four k-points", "program": "Our DFT code, after the semilocal runs in VASP 6.6.1, with our own scripts for the search, the relaxations and the size correction", "known_error": "As it's run here, against 18 measured levels of s and p elements on a site (13 in Si or Ge), this method was 0.08 eV off on average, or 9% of the gap (36% at worst), and mostly too high, where guessing mid-gap is 32% off. That passed our mark. For impurities of all sorts it missed our pass mark in Ge, since it lacked over a fifth of the levels and it often mistook the change from one guest to another: 30 levels were 24% of the gap off on average, and mostly too high. The tests of the method as it's run here weren't blind: the calculation, and our rules for which values count, were refined after results on those cases had been seen, though nothing was fitted to them."}, "values": {"host_band_gap_eV": 0.47, "stable_charges": [0, -1, -2], "further_charges_may_be_stable": true, "transition_levels": [{"charges": "0/-1", "rests_on": "a hydrogen-like model with r²SCAN's band mass", "above_valence_band_eV": 0.0, "below_conduction_band_eV": 0.47, "kind": "shallow acceptor"}, {"charges": "-1/-2", "rests_on": "a hydrogen-like model with r²SCAN's band mass", "above_valence_band_eV": 0.0, "below_conduction_band_eV": 0.47, "kind": "shallow acceptor"}]}}, "DD-RSH-CAM": {"method": {"name": "DD-RSH-CAM supercell at one k-point, with the atoms relaxed from where r²SCAN+rVV10 left them after a search in PBEsol, and corrected for its size, with r²SCAN+rVV10's changes of energy in a larger supercell of 95 atoms at four k-points", "program": "Our DFT code, after the semilocal runs in VASP 6.6.1, with our own scripts for the search, the relaxations and the size correction", "known_error": "As it's run here, against 16 measured levels of s and p elements on a site (13 in Si or Ge), this method was 0.10 eV off on average, or 10% of the gap (42% at worst), and mostly too high, where guessing mid-gap is 31% off. That passed our mark. It gave no value for 2 more. For impurities of all sorts it missed our pass mark in Ge, since it lacked over a fifth of the levels and it often mistook the change from one guest to another: 30 levels were 23% of the gap off on average, and mostly too high. The tests of the method as it's run here weren't blind: the calculation, and our rules for which values count, were refined after results on those cases had been seen, though nothing was fitted to them."}, "values": {"host_band_gap_eV": 0.28, "stable_charges": [0, -1, -2], "further_charges_may_be_stable": true, "transition_levels": [{"charges": "0/-1", "rests_on": "a hydrogen-like model with r²SCAN's band mass", "above_valence_band_eV": 0.0, "below_conduction_band_eV": 0.28, "kind": "shallow acceptor"}, {"charges": "-1/-2", "rests_on": "a hydrogen-like model with r²SCAN's band mass", "above_valence_band_eV": 0.0, "below_conduction_band_eV": 0.28, "kind": "shallow acceptor"}]}}}, "agreement": "The functionals r²SCAN+rVV10, HSE06 and DD-RSH-CAM agree that this defect can turn negative (an acceptor level), and that it is stable at a charge of 0, −1 and −2. A level counts here however deep it is, and needn't dope the crystal. Further charges may be stable in each. Of the levels that can be compared, (0/−1) differs most: r²SCAN+rVV10, HSE06 and DD-RSH-CAM make it shallow by the same hydrogen-like model, and differ by under 1% of the gap. These results aren't independent: the hybrids start from r²SCAN+rVV10's structures and spins, or from each other's, and try no other charge, and r²SCAN+rVV10 takes HSE06's band edges.", "formation_energy_from_the_elements_in_mid_gap": {"about": "The guest comes from its element at 0 K, and any atom that it replaces returns to its own, so no compound limits their chemical potentials. The Fermi level is in the middle of HSE06's gap, and each method has its own lowest charge there. The elements have r²SCAN's structures and magnetic orders in each method, but for weak moments and moves worth under 0.05 eV, and any change that r²SCAN found in a larger supercell is added in each. Unless it's noted otherwise, the r²SCAN and rev-vdW-DF2 values are VASP's, shifted by our DFT code's difference from it on single points in r²SCAN. The HSE06 value comes from the same code and supercells as its levels, with no dispersion forces. The rev-vdW-DF2 value comes from single points in VASP on r²SCAN's structures and spins, at each charge within 0.5 eV of the lowest in r²SCAN. HSE06's and rev-vdW-DF2's formation energies haven't been checked against measurements.", "r²SCAN+rVV10": {"program": "VASP, shifted towards our DFT code", "charge": -2, "energy_eV": -1.74}, "HSE06": {"program": "our DFT code", "charge": -2, "energy_eV": -1.81, "by_charge_with_fermi_level_at_valence_band_top_eV": {"−2": -1.34}}, "rev-vdW-DF2": {"program": "VASP, shifted towards our DFT code", "charge": -2, "energy_eV": -1.51}, "agreement": {"on_the_sign": "they agree", "spread_eV": 0.3, "spread_as_percent_of_the_mean_size": 18}}, "explaining_quantities": {"about": "These are for the first supercell, and the charges that came out stable, except those whose energy is only an estimate. Each functional relaxes from the last one's structure, and stops once it's predicted to gain under 8 meV more (16 in r²SCAN, after its first step), so distances may be a few hundredths of an Å off its own minimum, or still the last one's. One k-point can split bonds that should be equal, by as much as 6% for a soft centre in a narrow gap, and so a splitting of that size doesn't show a real distortion. A guest's move off its site may be false too. Orbitals are Kohn–Sham ones at the supercell's one k-point, which misses the band edges, and count from that functional's own valence-band top with no correction for the cell's charge, so they aren't transition levels. The nearest atoms needn't all be bonded.", "host_band_edges_on_r²SCAN+rVV10's_structure_with_the_mean_potentials_aligned": {"r²SCAN+rVV10": {"valence_band_top_eV": 0.0, "conduction_band_bottom_eV": 0.26}, "HSE06": {"valence_band_top_eV": -0.16, "conduction_band_bottom_eV": 0.27}}, "host_static_permittivity_in_r²SCAN_principal_values": [32.1, 232.4, 232.4], "r²SCAN+rVV10": {"moments_and_shares": "within VASP's atomic spheres", "nearest_atoms_of_the_replaced_atom_Å": {"Te": [2.98, 3.01, 3.02, 3.16, 3.17, 3.17]}, "by_charge": {"-2": {"no_atom_moved_in_this_functional": true, "nearest_atoms_Å": {"Te": [2.9, 2.9, 2.92, 3.14, 3.15, 3.16]}, "guest_off_its_site_Å": 0.03, "largest_move_of_a_host_atom_Å": 0.13, "the_cell's_moment_μB": 0, "highest_filled_orbital": {"eV": -0.3, "percent_on_the_guest": 0}, "lowest_empty_orbital": {"eV": 0.42, "percent_on_the_guest": 0}}}}, "HSE06": {"moments_and_shares": "Hirshfeld's and Voronoi's, in our DFT code", "nearest_atoms_of_the_replaced_atom_Å": {"Te": [2.97, 3.0, 3.0, 3.15, 3.16, 3.16]}, "by_charge": {"-2": {"nearest_atoms_Å": {"Te": [2.9, 2.9, 2.91, 3.14, 3.16, 3.16]}, "guest_off_its_site_Å": 0.04, "largest_move_of_a_host_atom_Å": 0.11, "the_cell's_moment_μB": 0, "highest_filled_orbital": {"eV": -0.29, "percent_on_the_guest": 0}, "lowest_empty_orbital": {"eV": 0.69, "percent_on_the_guest": 1}}}}, "DD-RSH-CAM": {"moments_and_shares": "Hirshfeld's and Voronoi's, in our DFT code", "nearest_atoms_of_the_replaced_atom_Å": {"Te": [2.98, 3.01, 3.01, 3.16, 3.17, 3.17]}, "by_charge": {"-2": {"nearest_atoms_Å": {"Te": [2.89, 2.9, 2.91, 3.14, 3.15, 3.16]}, "guest_off_its_site_Å": 0.04, "largest_move_of_a_host_atom_Å": 0.12, "the_cell's_moment_μB": 0, "highest_filled_orbital": {"eV": -0.3, "percent_on_the_guest": 1}, "lowest_empty_orbital": {"eV": 0.5, "percent_on_the_guest": 1}}}}}, "structure": {"host": {"relaxed_in": "r²SCAN+rVV10", "relaxed_by": "our DFT code", "cell": {"a": 4.286, "c": 30.922}, "sites": [["Sb", "6c", 0, 0, 0.3973], ["Te", "3a", 0, 0, 0], ["Te", "6c", 0, 0, 0.2145]], "starting_structure": "a measured one from the Crystallography Open Database"}, "defect_in_r²SCAN+rVV10": {"supercell_vectors_Å": [[10.716, -3.712, 0.0], [-4.286, 2.475, -10.307], [0.0, 14.849, 0.0]], "the_16_nearest_atoms_from_the_guest_by_charge_Å": {"-2": [["Te", -0.03, 2.43, 1.58], ["Te", 2.1, -1.18, 1.62], ["Te", -2.13, -1.19, 1.61], ["Te", 0.01, -2.42, -2.01], ["Te", 2.11, 1.23, -1.99], ["Te", -2.11, 1.25, -1.99], ["Sb", -2.14, -3.62, 0.0], ["Sb", -4.22, -0.01, -0.01], ["Sb", 2.15, -3.64, 0.01], ["Sb", 2.09, 3.68, -0.01], ["Sb", -2.1, 3.69, 0.01], ["Sb", 4.25, -0.02, 0.05], ["Sb", 0.03, 2.48, -3.96], ["Sb", -2.12, -1.21, -3.98], ["Sb", 2.17, -1.21, -3.97], ["Te", -0.03, -4.88, 1.68]]}}}, "notes": {"on all the methods": ["Charges from 0 to −2 were calculated, in a supercell of 50 atoms whose images lie 11.3 Å apart. There, at one mean-value k-point, away from Γ, VASP relaxed 19 defect structures with PBEsol, and then, with r²SCAN+rVV10, the best at each charge that the defect held. A relaxation stops, often at its first step in the second functional, once it is predicted to gain under 4 meV more in the first or 8 meV in the second (16 after its first step), and that gain is counted. One that runs out of steps may have up to 50 meV left. The size correction (after Kumagai and Oba) uses a static permittivity of 32 to over 200 by axis. Across a direct gap of only 0.29 eV that permittivity may be too large, and so the correction too small. It may also be unconverged. Of the structures in PBEsol, 4 began from random distortions, at a charge of −2. Where PBEsol left other forms near the best there, the lowest few were relaxed in r²SCAN+rVV10 too. That stage found no clearly lower state that is counted.", "No run was made at a positive charge, since the search stops where PBEsol shows no level of the defect's own for more holes, so such a state isn't ruled out.", "Only the nearest neighbours are listed, so longer bonds may be left out.", "Every value leaves out spin–orbit coupling, which in r²SCAN+rVV10 narrows the host's gap by 0.16 eV (59%).", "The host was relaxed with its symmetry kept. On a coarser k-mesh that both codes took, VASP's gap with the supercell's PAW files differs from our DFT code's in HSE06 by −0.080 eV (−18.4%), and in DD-RSH-CAM by −0.078 eV (−27.9%). The conduction-band bottom is set by our DFT code's gap, so depths below it from VASP's cells would change by as much against VASP's own.", "DD-RSH-CAM's share of exact exchange comes from the electronic permittivity in r²SCAN, and wasn't made self-consistent. Fitted to the screening in the random-phase approximation on r²SCAN's bands, its inverse range is 1.18 Å⁻¹.", "Spin–orbit coupling closes the host's gap in r²SCAN, or nearly does, and may invert its bands, so that gap's change may understate how far the edges move.", "The search can still miss a lower structure. In 91 settled defects of a random sample, twelve further random starting structures at each charge that they held lowered the least energy at some Fermi level by over 0.1 eV in 11, in r²SCAN's first supercell. The median of those falls was 0.4 eV (17% of the gap), and the largest 1.9 eV. Counting unstable charges too, 27 of 424 states fell by over 0.1 eV. This record's values include no such further random structures.", "To scale any error here, 0.1 eV is 23% of this crystal's gap in HSE06. The tests and other runs of ours that the methods' notes cite mostly used earlier builds of the programs."], "on r²SCAN+rVV10": ["Aligned by the mean electrostatic potential, HSE06's valence-band top lies 0.16 eV below r²SCAN+rVV10's, and its conduction-band bottom 0.02 eV above r²SCAN+rVV10's, whose gap is 0.26 eV with the supercell's settings. Unless it is said below, a deep level stays put while those edges move, so its depth changes by that edge's shift.", "With r²SCAN+rVV10, VASP also relaxed the states that are stable or nearly so in a larger supercell, of 95 atoms whose images lie 14.9 Å apart, and corrected them likewise. That changed their energies by +0.07 eV at −2. In that cell they and the perfect crystal were last relaxed with four k-points in place of one, which by itself changed their energies by up to 0.09 eV. The results include those changes, while the structures are the first cell's. Any other charge takes the change of the nearest one that was repeated. Counting from the valence-band top, the first cell alone gave (0/−1) shallow, under 0.01 eV from the valence-band top by a hydrogen-like model; (−1/−2) shallow, under 0.01 eV from the valence-band top by a hydrogen-like model.", "The level (0/−1) is shallow: no deeper state of its hole was found by a search that began in PBEsol, and a hydrogen-like model with a calculated band mass of 0.13 free-electron masses binds it by under 0.01 eV. The level (−1/−2) is shallow: no deeper state of its hole was found by a search that began in PBEsol, and a hydrogen-like model with a calculated band mass of 0.13 free-electron masses binds it by under 0.01 eV.", "At a charge of −2, it has 6 Te at 2.90 to 3.16 Å, where Sb had 6 Te at 3.00 to 3.17 Å.", "With the Fermi level less than 0.37 eV below the conduction-band bottom its energy is below zero, so it would form until it had pushed the Fermi level back.", "The chemical potentials rest on energies at 0 K in r²SCAN+rVV10, by our DFT code, of the elements, the host and any competing phases, each relaxed within its symmetry and searched for lower magnetic states in small cells. Those phases were picked from lists of known and predicted crystals by earlier calculations and learned potentials' estimates, so one may have been missed. Unmeasured cells that seem to be only the host with a little of the guest weren't counted."], "on HSE06": ["Our DFT code then relaxed the perfect cell and two of the defect's structures in HSE06, on the same lattice but without dispersion forces. The perfect cell's atoms moved by up to 0.03 Å, which gained 0.04 eV, and the defect's structures were given the same moves beforehand. The valence-band top and the gap of 0.47 eV are HSE06's by our DFT code for the crystal's own cell, whose atoms were relaxed likewise, but on a k-mesh and with its symmetry kept. That widened the gap by 0.04 eV.", "At each structure's end our DFT code searched for a lower electronic state, with the net spin free. The atoms were held in that search, so it can miss a state that is lower only once they have moved. For the states that count it found none more than 0.03 eV lower.", "With r²SCAN+rVV10, VASP also relaxed the states that are stable or nearly so in a larger supercell, of 95 atoms whose images lie 14.9 Å apart, and corrected them likewise. That changed their energies by +0.07 eV at −2. In that cell they and the perfect crystal were last relaxed with four k-points in place of one, which by itself changed their energies by up to 0.09 eV. HSE06 wasn't run in that cell, and its energies at those charges are given the same changes. Any other charge takes the change of the nearest one that was repeated.", "As the Fermi level rises through the gap, the defect's charge goes from 0 to −1, then −2. (0/−1) is shallow: no deeper state of its hole was found, and a hydrogen-like model with a calculated band mass of 0.13 free-electron masses binds it by under 0.01 eV. (−1/−2) is shallow: no deeper state of its hole was found, and a hydrogen-like model with a calculated band mass of 0.13 free-electron masses binds it by under 0.01 eV. No positive state was found to be stable in the gap.", "Counting from the valence-band top, the study from r²SCAN+rVV10's energies, in HSE06's gap of 0.43 eV on r²SCAN's structure, has (0/−1) shallow, under 0.01 eV from the valence-band top by a hydrogen-like model; (−1/−2) shallow, under 0.01 eV from the valence-band top by a hydrogen-like model.", "At a charge of −2, it has 6 Te at 2.90 to 3.16 Å, where Sb had 6 Te at 2.99 to 3.16 Å.", "In HSE06 some of the charge is in a band at a charge of −1, so that state is left out.", "The defect's own relaxation in HSE06 gained 0.01 eV at −2.", "These further numbers aren't settled. A state at a charge of −1 isn't counted, since some of the charge is in a band. If it is counted, then by HSE06's own states, at −1 and −2, (−1/−2) lies 0.20 eV inside the valence band. The energy of so spread a hole depends on the cell. At its one k-point, the perfect crystal's highest filled level lies 0.29 eV below the valence-band top, and the hole gains up to 0.08 eV by exchange with itself.", "A shallow level's depth isn't the hybrid's own, since the model takes the mass and permittivity that the study in r²SCAN used."], "on DD-RSH-CAM": ["Our DFT code then relaxed the perfect cell and two of the defect's structures in DD-RSH-CAM, on the same lattice but without dispersion forces. The perfect cell's atoms moved by up to 0.01 Å, which gained 0.00 eV, and the defect's structures were given the same moves beforehand. The valence-band top and the gap of 0.28 eV are DD-RSH-CAM's by our DFT code for the crystal's own cell, whose atoms were relaxed likewise, but on a k-mesh and with its symmetry kept. That hardly changed the gap. DD-RSH-CAM's share of exact exchange falls from 100% at short range to 3% at long range, which is the inverse of the crystal's electronic permittivity, and is half way between at 0.4 Å.", "At each structure's end our DFT code searched for a lower electronic state, with the net spin free. The atoms were held in that search, so it can miss a state that is lower only once they have moved. For the states that count it found none more than 0.03 eV lower.", "With r²SCAN+rVV10, VASP also relaxed the states that are stable or nearly so in a larger supercell, of 95 atoms whose images lie 14.9 Å apart, and corrected them likewise. That changed their energies by +0.07 eV at −2. In that cell they and the perfect crystal were last relaxed with four k-points in place of one, which by itself changed their energies by up to 0.09 eV. DD-RSH-CAM wasn't run in that cell, and its energies at those charges are given the same changes. Any other charge takes the change of the nearest one that was repeated.", "As the Fermi level rises through the gap, the defect's charge goes from 0 to −1, then −2. (0/−1) is shallow: no deeper state of its hole was found, and a hydrogen-like model with a calculated band mass of 0.13 free-electron masses binds it by under 0.01 eV. (−1/−2) is shallow: no deeper state of its hole was found, and a hydrogen-like model with a calculated band mass of 0.13 free-electron masses binds it by under 0.01 eV. No positive state was found to be stable in the gap.", "Counting from the valence-band top, the study from r²SCAN+rVV10's energies, in HSE06's gap of 0.4 eV, has (0/−1) shallow, under 0.01 eV from the valence-band top by a hydrogen-like model; (−1/−2) shallow, under 0.01 eV from the valence-band top by a hydrogen-like model.", "At a charge of −2, it has 6 Te at 2.89 to 3.16 Å, where Sb had 6 Te at 2.99 to 3.17 Å.", "In DD-RSH-CAM some of the charge is in a band at a charge of −1, so that state is left out.", "The defect's own relaxation in DD-RSH-CAM gained 0.00 eV at −2.", "These further numbers aren't settled. A state at a charge of −1 isn't counted, since some of the charge is in a band. If it is counted, then by DD-RSH-CAM's own states, at −1 and −2, (−1/−2) lies 0.24 eV inside the valence band. The energy of so spread a hole depends on the cell. At its one k-point, the perfect crystal's highest filled level lies 0.30 eV below the valence-band top, and the hole gains up to 0.05 eV by exchange with itself.", "A shallow level's depth isn't the hybrid's own, since the model takes the mass and permittivity that the study in r²SCAN used."]}, "run_times": ["HSE06 single point, with a search for lower states, in our DFT code (50 atoms): 622 s on 8 vCPUs (Intel Xeon).", "HSE06 relaxation, with a search for lower states, in our DFT code, 3 runs (50 atoms): 333 to 492 s each on 8 vCPUs (AMD EPYC, Intel Xeon).", "HSE06 band edges of the host in our DFT code (5 atoms): 8 s on 16 vCPUs (AMD EPYC).", "HSE06 relaxation of the host's own cell in our DFT code (5 atoms): 22 s on 8 vCPUs (Intel Xeon).", "HSE06 band edges of the host in our DFT code (5 atoms): 18 s on 8 vCPUs (Intel Xeon).", "DD-RSH-CAM single point, with a search for lower states, in our DFT code (50 atoms): 535 s on 8 vCPUs (Intel Xeon).", "DD-RSH-CAM relaxation, with a search for lower states, in our DFT code, 3 runs (50 atoms): 361 to 520 s each on 8 vCPUs (AMD EPYC, Intel Xeon).", "DD-RSH-CAM band edges of the host in our DFT code (5 atoms): 7 s on 16 vCPUs (AMD EPYC).", "DD-RSH-CAM relaxation of the host's own cell in our DFT code (5 atoms): 43 s on 8 vCPUs (Intel Xeon).", "DD-RSH-CAM band edges of the host in our DFT code (5 atoms): 16 s on 8 vCPUs (AMD EPYC).", "HSE06 single point of a reference in our DFT code, 2 runs (1 to 2 atoms): 7 to 18 s each on 8 vCPUs (AMD EPYC).", "r²SCAN+rVV10 single point, with a search for lower states, in our DFT code, 2 runs (50 atoms): 44 to 75 s each on 8 vCPUs (Intel Xeon).", "r²SCAN+rVV10 single point of a reference in our DFT code, 2 runs (1 to 2 atoms): 4 to 5 s each on 8 vCPUs (AMD EPYC, Intel Xeon)."]}